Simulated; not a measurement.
{"formula": "Na2Zn(OH)4", "space_group": "P2_1/c", "property": "spin–orbit splittings at the band edges", "method": {"name": "r²SCAN with spin–orbit coupling", "program": "dft", "known_error": "In our tests on 11 semiconductors with no atom heavier than tellurium, r²SCAN's split-off energies were typically 5% under the measured ones (in Carrier and Wei, arXiv:cond-mat/0403409), while its gaps are usually too narrow, and its spin splittings have had only one test against measurement (Sakano et al., arXiv:1205.3005)."}, "notes": ["The bands, and so the gap, were made self-consistent with spin–orbit coupling, with no atom moved.", "The crystal has an inversion, which with time reversal keeps every level twofold, so no band's spins are split.", "Coordinates of k are in the reciprocal axes of the conventional cell.", "The remaining notes are on the crystal's structure and ground state.", "The gap in r²SCAN is typically 20 to 30% too narrow, by our tests."], "caution": "The crystal's structure or ground state is in some doubt; see the notes after the results.", "structure": {"cell": {"a": 7.775, "b": 6.411, "c": 10.917, "beta": 129.75}, "sites": [["Na", "4e", 0.0084, 0.0607, 0.2825], ["Na", "4e", 0.4852, 0.75, 0.9932], ["Zn", "4e", 0.1845, 0.246, 0.6319], ["O", "4e", 0.1291, 0.7338, 0.9456], ["O", "4e", 0.182, 0.174, 0.9603], ["O", "4e", 0.3283, 0.0228, 0.2895], ["O", "4e", 0.3259, -0.0076, 0.7593], ["H", "4e", 0.2092, 0.6724, 0.0503], ["H", "4e", 0.1827, 0.0233, 0.973], ["H", "4e", 0.2673, 0.602, 0.7253], ["H", "4e", 0.4526, 0.5283, 0.2628]], "relaxed_in": "r²SCAN", "starting_structure": "a measured one from the Crystallography Open Database"}, "values": {"r²SCAN_gap_without_the_coupling_eV": 3.95, "r²SCAN_gap_with_the_coupling_eV": 3.95, "valence_top_at": "near k = (0, 0.25, 0)", "conduction_bottom_at": "Γ", "valence_spin_splitting_meV": 0, "valence_spin_splitting_coefficient_α_eV_Å": 0, "conduction_spin_splitting_meV": 0, "conduction_spin_splitting_coefficient_α_eV_Å": 0}, "ground_state": {"method": "r²SCAN", "program": "dft", "energy_above_hull_meV_per_atom": 0, "magnetic_order": "none"}, "notes_on_the_results": {"notes": ["Without the coupling, neither edge is a threefold level that lies clear of the other bands, so no split-off energy is given.", "The remaining notes are on the crystal's structure and ground state.", "Its volume ends 5% smaller than in the measured structure from which it began, which is beyond the usual error."]}, "run_times": {"this_property": ["r²SCAN+SOC single point with band energies (44 atoms, 24 k-points, with a search for the band edges over many further k-points): 29 s on 16 vCPUs (AMD EPYC)."]}}